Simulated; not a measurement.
{"formula": "Ba2ScGaS5", "space_group": "Cmc2_1", "property": "dielectric response", "method": {"name": "r²SCAN perturbation theory for the field, and r²SCAN+rVV10 finite displacements for the vibrations, at 0 K", "program": "dft", "known_error": "In our tests against measurements, in r²SCAN, electronic permittivities over 5, in transition metals' compounds, were typically 16% too high (12 crystals), and static ones under 20 in those compounds were 13% off (10, mostly measured at room temperature)."}, "notes": ["The indices and the reflectance, at normal incidence, hold well below the gap and above the vibrations, and the polarisability is by Clausius and Mossotti's relation. A single permittivity is a mean over directions, and the single index and the reflectance follow from the mean electronic permittivity. The principal indices are listed lowest first, and the birefringence is their spread.", "Tensors have x along a and y in the plane of a and b, and a Born tensor is that of the atom at its site's listed position, with a row for each direction of the field. An element's sites are numbered in the structure's order.", "The listed frequencies are harmonic, at Γ and transverse, with each degenerate set given once. Stability away from Γ wasn't calculated.", "The static permittivity is for a cell that keeps its shape, so it leaves out any part from a piezoelectric strain.", "The remaining notes are on the crystal's structure and ground state.", "The gap in r²SCAN+rVV10 is typically 20 to 30% too narrow, by our tests."], "structure": {"cell": {"a": 3.939, "b": 17.882, "c": 12.702}, "sites": [["Ba", "4a", 0, 0.1199, 0], ["Ba", "4a", 0, 0.1321, 0.3676], ["Sc", "4a", 0, 0.2083, 0.662], ["Ga", "4a", 0, 0.4392, 0.2514], ["S", "4a", 0, 0.0513, 0.6503], ["S", "4a", 0, 0.2945, 0.0319], ["S", "4a", 0, 0.3141, 0.304], ["S", "4a", 0, 0.3449, 0.6809], ["S", "4a", 0, 0.5002, 0.4036]], "relaxed_in": "r²SCAN+rVV10", "starting_structure": "a calculated one from the Alexandria database"}, "values": {"static_permittivity": 12.7, "electronic_permittivity": 5.36, "ionic_permittivity": 7.35, "refractive_index": 2.32, "principal_refractive_indices": [2.271, 2.281, 2.392], "birefringence": 0.121, "reflectance_below_the_gap": 0.157, "electronic_polarisability_Å3_per_formula_unit": 31.6, "static_permittivity_tensor": [[14.3, 0, 0], [0, 11.7, 0], [0, 0, 12.1]], "electronic_permittivity_tensor": [[5.72, 0, 0], [0, 5.2, 0], [0, 0, 5.16]], "born_charges_e": [{"site": "Ba1", "mean": 2.67, "tensor": [[2.45, 0, 0], [0, 2.58, 0.54], [0, 0.53, 2.99]]}, {"site": "Ba2", "mean": 2.81, "tensor": [[2.63, 0, 0], [0, 2.86, -0.36], [0, 0.07, 2.94]]}, {"site": "Sc", "mean": 3.4, "tensor": [[4.47, 0, 0], [0, 3.29, -0.22], [0, -0.25, 2.46]]}, {"site": "Ga", "mean": 2.5, "tensor": [[3.06, 0, 0], [0, 2.38, 0.4], [0, 0.42, 2.06]]}, {"site": "S1", "mean": -2.05, "tensor": [[-2.8, 0, 0], [0, -1.95, -0.06], [0, 0.03, -1.38]]}, {"site": "S2", "mean": -2.52, "tensor": [[-3.38, 0, 0], [0, -1.58, 0.09], [0, 0.05, -2.6]]}, {"site": "S3", "mean": -2.27, "tensor": [[-2.49, 0, 0], [0, -2.23, -0.01], [0, -0.15, -2.09]]}, {"site": "S4", "mean": -2.42, "tensor": [[-2.06, 0, 0], [0, -2.8, -0.07], [0, -0.08, -2.4]]}, {"site": "S5", "mean": -2.13, "tensor": [[-1.87, 0, 0], [0, -2.56, -0.2], [0, -0.12, -1.97]]}], "infrared_active_frequencies_cm-1": [46, 56, 57, 76, 84, 84, 88, 89, 91, 94, 110, 112, 115, 134, 137, 151, 162, 177, 185, 188, 189, 196, 197, 201, 225, 228, 229, 238, 252, 266, 274, 276, 283, 292, 303, 308, 320, 322, 323, 341, 378, 394], "permittivity_that_each_adds": [0.47, 0.03, 0.04, 0.28, 0.08, 0.04, 0.0, 0.4, 0.04, 0.37, 0.1, 0.07, 0.0, 0.13, 0.43, 0.0, 0.09, 0.5, 0.06, 0.21, 0.0, 0.18, 0.87, 0.0, 0.11, 0.17, 1.04, 0.41, 0.19, 0.05, 0.11, 0.17, 0.05, 0.02, 0.18, 0.0, 0.01, 0.03, 0.28, 0.04, 0.06, 0.01], "other_optical_frequencies_cm-1": [66, 73, 76, 117, 175, 190, 197, 231, 276], "highest_polar_longitudinal_frequency_cm-1": 397}, "ground_state": {"method": "r²SCAN+rVV10", "program": "dft", "energy_above_hull_meV_per_atom": 17, "magnetic_order": "none"}, "notes_on_the_results": {"notes": ["Of the 7.35 that the ions add to the mean permittivity, 1.04 comes from the vibration at 229 cm⁻¹ (kinetic energy 78% S and 20% Sc) and 0.87 from that at 197 cm⁻¹ (86% S and 10% Ba). The lowest vibration that adds 0.1 or more is at 46 cm⁻¹ (49% Ba, 32% S and 13% Ga), and adds 0.47. The polar vibrations' mean frequency, weighted by what each adds and taken over inverse squares, is 115 cm⁻¹.", "The lowest optical vibration's kinetic energy is 49% Ba, 32% S and 13% Ga, and the highest one's 65% S and 32% Ga."]}, "run_times": {"this_property": ["r²SCAN+rVV10 finite-difference Γ-point phonons with their ground state (18 atoms, 40 k-points): 3.0 min on 16 vCPUs (AMD EPYC).", "r²SCAN DFPT permittivity and Born charges with their ground state (18 atoms, 40 k-points, further k-points of its own for the field's response): 28 s on 16 vCPUs (AMD EPYC).", "Together these used 55 vCPU-minutes."]}}